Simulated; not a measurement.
{"formula": "SrCuZn(PO4)2", "space_group": "P-1", "property": "refractive index and optical absorption", "method": {"name": "r²SCAN by independent particles, moved to HSE06's gap, without excitons, local fields, phonons or spin–orbit coupling", "program": "dft", "known_error": "We have no test on magnets, and in our tests on 54 other crystals with direct gaps over 1.2 eV, it missed the refractive index measured below the gap by 3% on average."}, "notes": ["The onsets share the error of HSE06's gap. In our tests on nine magnetic oxides of copper, HSE06's gap was always wider than the measured one, by 1.4 eV on average.", "Coordinates of k are in the reciprocal axes of the conventional cell.", "The remaining notes are on the crystal's structure and ground state.", "r²SCAN can choose the wrong magnetic order, or give one to a crystal that really has none."], "caution": "Some of these results are doubtful; see the notes after them.", "values": {"refractive_index_at_long_wavelengths": 1.69, "electronic_permittivity": 2.87, "refractive_index_at_589_nm": 1.71, "refractive_index_at_589_nm_by_polarisation": {"at 43° from b": 1.67, "at 50° from b": 1.73, "at 33° from c": 1.74}, "birefringence_at_long_wavelengths": 0.064, "birefringence_at_589_nm": 0.071, "abbe_number": 56, "onset_of_direct_absorption_at_1_per_μm_eV": 4.27, "onset_above_band_gap_eV": 0.02, "onset_of_direct_absorption_at_10_per_μm_eV": 5.32, "direct_absorption_at_589_nm_per_μm": 0, "efficiency_of_an_ideal_solar_cell_0.5_μm_thick_by_direct_absorption_percent": 0.0}, "structure": {"cell": {"a": 5.56, "b": 6.684, "c": 9.126, "alpha": 109.11, "beta": 102.11, "gamma": 99.53}, "sites": [["Sr", "2i", 0.2443, 0.2004, 0.4402], ["Cu", "2i", 0.1368, 0.8496, 0.0446], ["Zn", "2i", 0.4988, 0.405, 0.1408], ["P", "2i", 0.1045, 0.5758, 0.2603], ["P", "2i", 0.3413, 0.0248, 0.7981], ["O", "2i", 0.1209, 0.9307, 0.8552], ["O", "2i", 0.1261, 0.4069, 0.0998], ["O", "2i", 0.1499, 0.8013, 0.2476], ["O", "2i", 0.1569, 0.481, 0.7095], ["O", "2i", 0.2436, 0.9877, 0.6214], ["O", "2i", 0.318, 0.5635, 0.3911], ["O", "2i", 0.4439, 0.0984, 0.1762], ["O", "2i", 0.4609, 0.2707, 0.9054]], "relaxed_in": "r²SCAN", "starting_structure": "a calculated one from the Materials Project"}, "ground_state": {"method": "r²SCAN", "program": "dft", "energy_above_hull_meV_per_atom": 14, "magnetic_order": "antiferromagnetic", "kind_of_order_is_decided_in_this_method": false}, "notes_on_the_results": {"notes": ["Every transition is moved up by 2.63 eV, which makes the least direct gap 4.27 eV, as in HSE06. That is also its band gap, to within 0.02 eV.", "The transition across r²SCAN's least direct gap, at the zone-boundary point k = (0, 0.5, −0.5), is weak: its Kane energy 2|p|²/m is 0.03 eV, as a mean over polarisations. No transition at that point up to 3.0 eV higher has a mean Kane energy of 1 eV.", "Some polarisation reaches 1 per μm at 4.27 eV, and at 5.17 eV all of them do, a spread of 0.90 eV. The first polarisation lies at 10° from a and the last at 38° from a, 45° apart. In between, the strongest absorption falls back to 0.01 per μm, at 4.78 eV.", "Up to 11 eV, the mean ε₂, smoothed, has peaks of 0.70 at 5.8 eV and 0.72 at 6.7 eV.", "The shift exceeds the gap that it corrects, so the strength of the absorption near the edge is uncertain. Where that absorption is strong, the index is uncertain too, even at long wavelengths. In a magnet one shift for all transitions is crude, and those within an ion's own shell, which colour many such crystals, are missing.", "The remaining notes are on the crystal's structure and ground state.", "The magnetic order is undecided, since the lowest states are too close to rank with confidence.", "The gap depends on the order: in r²SCAN and on the same k-points, another state, with a net moment of 1.0 μB per formula unit, has a gap that is 0.10 eV narrower.", "Without a U, the gap in r²SCAN of a compound with moments on an open d shell can be several times too narrow."]}, "run_times": {"this_property": ["HSE06 single point with band energies (26 atoms, 36 k-points, bands at 10 k-points, spin-polarised): 3.1 min on 16 vCPUs (AMD EPYC).", "r²SCAN single point with independent-particle optics, 2 runs (26 atoms, 140 k-points, spin-polarised): 2.4 min (1 k-point for the optics, 46 empty bands) and 13 min (80 empty bands) on 16 vCPUs (AMD EPYC).", "Together these used 4.8 vCPU-hours."]}}